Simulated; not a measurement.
{"formula": "ZnV2O6", "space_group": "P-31m", "property": "refractive index and optical absorption", "method": {"name": "r²SCAN by independent particles, moved to HSE06's gap, without excitons, local fields, phonons or spin–orbit coupling", "program": "dft", "known_error": "In our tests on 54 crystals with direct gaps over 1.2 eV, it missed the refractive index measured below the gap by 3% on average, while Abbe numbers were about a quarter too high, and absorption near the edge was often only half the measured."}, "notes": ["The onsets share the error of HSE06's gap. In our tests on 25 oxides of early transition metals to which it gave 2 to 4 eV, HSE06 missed the measured gap, mostly an edge of absorption, by 0.4 eV on average, and was usually too wide.", "The remaining notes are on the crystal's structure and ground state.", "The gap in r²SCAN is typically 20 to 30% too narrow, by our tests."], "caution": "The crystal's structure or ground state is in some doubt; see the notes after the results.", "structure": {"cell": {"a": 4.834, "c": 4.436}, "sites": [["Zn", "1a", 0, 0, 0], ["V", "2d", "1/3", "2/3", 0.5], ["O", "6k", 0.3564, 0, 0.2703]], "relaxed_in": "r²SCAN", "starting_structure": "a calculated one from the Open Quantum Materials Database"}, "values": {"refractive_index_at_long_wavelengths": 2.78, "electronic_permittivity": 7.73, "refractive_index_at_589_nm": 3.09, "refractive_index_at_589_nm_by_polarisation": {"across c": 3.21, "along c": 2.85}, "birefringence_at_long_wavelengths": 0.289, "birefringence_at_589_nm": 0.364, "abbe_number": 6.1, "onset_of_direct_absorption_at_1_per_μm_eV": 2.87, "onset_above_band_gap_eV": 0.11, "onset_of_direct_absorption_at_10_per_μm_eV": 3.07, "direct_absorption_at_589_nm_per_μm": 0, "efficiency_of_an_ideal_solar_cell_0.5_μm_thick_by_direct_absorption_percent": 5.8}, "ground_state": {"method": "r²SCAN", "program": "dft", "energy_above_hull_meV_per_atom": 99, "magnetic_order": "none"}, "notes_on_the_results": {"notes": ["Every transition is moved up by 1.04 eV, which makes the least direct gap 2.87 eV, as in HSE06. The band gap in HSE06 is 2.75 eV, and without phonons nothing is absorbed between the two.", "The transition across r²SCAN's least direct gap, at M, is weak: its Kane energy 2|p|²/m is 0.27 eV, as a mean over polarisations (0.05 across c and 0.71 along c). The first transition at that point whose mean Kane energy is 1 eV or more lies 1.70 eV higher.", "The polarisations' onsets lie close together: their spread, from where one reaches 1 per μm to where all do, is 0.08 eV.", "Up to 10 eV, the mean ε₂, smoothed by 0.1 eV, has peaks of 15 at 3.6 eV and 8.3 at 7.3 eV.", "Sunlight (AM1.5G) offers 3.5 mA/cm² above the band gap of 2.75 eV, of which a film 500 nm thick on a mirror, with no reflection at its front, absorbs 2.6 by direct transitions. With only the radiative loss of a perfect absorber with that gap, a film's efficiency would be 5.8%.", "The remaining notes are on the crystal's structure and ground state.", "Another structure of this formula, one from the Materials Project in space group C2/m, lies 93 meV per atom below the crystal."]}, "run_times": {"this_property": ["HSE06 single point with band energies (9 atoms, 5×5×5 k-mesh, bands at 9 k-points): 14 s on 16 vCPUs (AMD EPYC).", "r²SCAN single point with independent-particle optics (9 atoms, 252 k-points, 70 bands, k·p interpolation between the k-points): 32 s on 4 vCPUs (Intel Xeon).", "r²SCAN single point with independent-particle optics (9 atoms, 252 k-points, 1 k-point for the optics, 23 empty bands): 12 s on 4 vCPUs (Intel Xeon).", "Together these used 6.7 vCPU-minutes."]}}